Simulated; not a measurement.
{"material": "amorphous SiO₂/largely crystalline HfO₂ with an oxide layer of 50% Al and 50% Sc", "family": "dipole layers between amorphous silica and largely crystalline hafnia", "design": {"dopant": "Sc", "codopant": "Al", "share": 50}, "added_cations_1e14_per_cm2": {"Al": 3.63, "Sc": 3.63}, "method": "Learned potentials made this structure. NEP89 quenched the two films, and PET-MAD relaxed them, and then, with every mass set to 25 u, melted the middle of the stack at 5000 K, held it at 3200 K for 4.5 ps, cooled it to 1400 K in 9 ps and then to 100 K, and relaxed it. r²SCAN at 500 eV (PAW, Γ point, dipole correction) then relaxed it for up to 12 steps, towards 0.12 eV/Å. Atoms tagged 0 stayed where the potentials put them, and those tagged 2 moved as one body. The undoped stacks' and crystalline oxides' values were calculated beforehand in the DFT code, with the same PAW files. A threshold shift is the vacuum step of a blank, which is the same stack with a layer of HfO₂, less this stack's.", "check_against_measurements": "This method missed its check: for six elements, differences between mean shifts were 0.32 V off, where 0.25 was allowed and predicting no change gives 0.44. That supports a large change's direction, and not its size. The other quantities are unchecked. Measured with Al alone, in other stacks: +40 mV for each 10¹⁴/cm² (Suarez-Segovia et al., IEEE Electron Device Letters), and +0.12 V for 0.56 nm of its oxide (Zheng et al., IEEE Transactions on Electron Devices, 2022). Measured with Sc alone, in other stacks: −0.05 V for a whole film of its oxide, with fixed charge taken out (Adachi et al., ECS Transactions 11(4), 157, 2007).", "limits": "There is no silicon channel, gate metal or fixed charge, and the layer was put at the interface by hand. The potentials have no explicit long-range electrostatics. PET-MAD's energies favour large dipoles more than r²SCAN's do, so it probably exaggerates differences between layers. The slab's free faces can set its gap. The melt's height is fixed by an assumed volume for each oxide, which the added thickness mostly repeats.", "note": "This is one small glass. Its step scatters from glass to glass by 0.6 to 1.2 V, depending on the layer, so only the mean of many is a prediction. A state's shares are as the DFT code divides it among the atoms, and another division would give other shares.", "zero_of_the_shifts": "The blank only adds HfO₂ to HfO₂, which should shift nothing, yet its vacuum step lies 0.26 ± 0.05 V from that of the stack with no layer, for an unknown cause. So the zero of these shifts is unsure by about that much, and those from the blank were mostly more negative than the measured ones. This layer's mean shift is negative from the blank and positive from the stack with no layer, so the calculation doesn't show which way it moves a threshold.", "threshold_shift_of_all_cells_V": {"mean": -0.108, "standard_error": 0.071, "cells": 127, "mean_from_the_stack_with_no_layer": 0.156}, "r2SCAN": {"vacuum_step_hafnia_less_silica_eV": -0.831, "slab_gap_eV": 3.991, "highest_filled_state_shares": {"O": 0.96, "Si": 0.0, "Hf": 0.04, "Al": 0.0, "Sc": 0.0}, "lowest_empty_state_shares": {"O": 0.38, "Si": 0.0, "Hf": 0.55, "Al": 0.01, "Sc": 0.06}, "threshold_shift_V": -0.445, "largest_force_left_eV_per_angstrom": 0.501, "dopants": {"Al": {"effective_coordination_number": 4.56, "oxygen_bond_angstrom": 1.835, "share_of_its_oxygens_on_Si": 0.13, "share_of_its_oxygens_on_Hf": 0.8}, "Sc": {"effective_coordination_number": 3.9, "oxygen_bond_angstrom": 1.999, "share_of_its_oxygens_on_Si": 0.59, "share_of_its_oxygens_on_Hf": 0.47}}, "Si_O_Si_bridges": 42, "oxygens_on_one_Si": 12, "O_O_bonds": 0}, "structure_from_the_learned_potentials": {"cell_angstrom": [10.5, 10.5, 29.0], "elements": "O O O O O O Si O Si Si Si O O O O O Si Si Si O O O O O O Si Si Si O O O Si O O O O Si O O O O Si O O O O Si Si O O Si Si O O Si O O O O O Si Si Si Si O O O Si O O O Si O O Hf O O Hf Hf Hf O O O Hf O O O O Hf O O O Hf O O Hf O O O O Hf O Hf O O Hf O O O O O O Hf Hf Hf O Hf Hf O O O Hf Hf O Hf O O O Hf O Hf O O O O O O O O Hf Hf O O Hf O Al O O Al O Al Sc Sc O O Sc O Sc O Al O O O O", "tags": "01000110010010111010110110011101111010000110111101110000110000011010101022221112112112212212212122211122122221112211111112221112121121212122221111111111111111111111", "positions_angstrom": [[2.609, 7.785, 8.467], [6.106, 7.272, 12.029], [5.663, 5.964, 8.684], [4.306, 8.141, 6.519], [8.296, 1.01, 6.356], [10.274, 5.968, 17.464], [8.431, 5.172, 13.498], [8.242, 5.737, 7.679], [5.286, 4.387, 8.618], [0.744, 4.216, 14.782], [10.488, 8.053, 6.633], [6.395, 3.799, 7.609], [9.331, 9.852, 15.002], [2.153, 3.563, 5.899], [5.131, 3.785, 10.117], [0.932, 0.26, 10.511], [3.344, 3.776, 13.503], [8.825, 5.439, 6.193], [1.234, 7.264, 9.286], [3.838, 4.085, 7.956], [4.261, 1.381, 9.981], [9.892, 4.942, 14.202], [0.274, 1.742, 6.189], [8.845, 0.801, 10.708], [3.233, 9.012, 16.392], [6.728, 1.001, 6.686], [0.624, 3.317, 6.433], [0.246, 9.43, 14.365], [7.773, 6.996, 9.938], [0.017, 2.768, 10.145], [6.477, 1.127, 8.314], [5.45, 0.436, 9.384], [5.264, 5.53, 18.182], [6.25, 10.391, 10.704], [3.851, 2.76, 12.279], [6.797, 8.0, 7.703], [1.048, 3.936, 9.522], [1.538, 8.068, 6.115], [9.853, 0.628, 8.384], [2.889, 5.972, 6.444], [6.051, 10.086, 6.262], [1.397, 9.513, 11.477], [2.469, 3.419, 10.125], [4.785, 4.361, 5.539], [6.764, 2.099, 14.895], [3.835, 5.256, 13.129], [3.891, 2.84, 10.64], [10.209, 1.154, 9.904], [9.567, 6.902, 5.895], [0.272, 3.156, 15.983], [7.808, 2.199, 13.657], [7.708, 10.486, 11.47], [9.976, 4.324, 5.863], [4.895, 9.647, 8.584], [7.15, 6.618, 8.496], [6.222, 2.207, 5.702], [7.267, 0.928, 12.731], [1.211, 8.099, 10.668], [7.487, 4.775, 5.43], [0.604, 3.731, 7.988], [3.409, 4.463, 6.422], [5.507, 8.925, 7.265], [6.265, 3.812, 5.988], [7.623, 7.375, 11.51], [2.926, 9.676, 12.011], [0.049, 7.833, 8.285], [7.29, 5.853, 14.501], [2.859, 7.511, 6.884], [8.113, 8.938, 11.759], [9.984, 9.557, 6.284], [7.781, 3.734, 13.027], [9.77, 0.587, 6.777], [8.866, 3.616, 21.556], [1.873, 8.867, 21.563], [7.116, 10.28, 22.041], [3.616, 1.221, 23.57], [7.038, 2.452, 19.577], [3.8, 4.803, 16.833], [2.406, 1.848, 18.74], [5.368, 2.368, 23.144], [3.969, 3.446, 15.013], [4.093, 0.503, 14.647], [3.622, 8.912, 23.521], [3.043, 9.098, 18.479], [8.799, 3.353, 18.122], [1.87, 6.145, 21.753], [7.119, 6.471, 23.565], [5.916, 0.574, 17.526], [7.118, 5.03, 22.04], [1.869, 3.617, 21.559], [7.77, 5.743, 17.394], [5.371, 3.614, 21.557], [3.618, 10.28, 22.045], [7.236, 5.334, 19.918], [8.868, 8.865, 21.559], [6.849, 4.1, 18.382], [0.12, 6.471, 23.568], [5.367, 0.893, 21.756], [7.119, 1.222, 23.566], [7.109, 7.737, 19.314], [0.194, 4.026, 17.833], [5.017, 8.451, 18.065], [8.867, 2.368, 23.141], [3.62, 3.662, 23.515], [1.485, 0.017, 17.91], [1.87, 7.616, 23.145], [1.869, 0.894, 21.755], [0.118, 1.222, 23.568], [3.62, 6.469, 23.566], [3.446, 7.784, 19.946], [3.608, 5.322, 20.016], [4.136, 2.568, 19.334], [0.118, 10.282, 22.044], [3.619, 5.03, 22.039], [8.824, 6.551, 19.006], [9.294, 1.97, 14.154], [5.481, 1.186, 19.486], [5.145, 1.799, 15.934], [9.159, 8.426, 18.19], [3.611, 0.106, 19.695], [9.045, 0.443, 17.755], [5.369, 7.617, 23.141], [1.868, 2.368, 23.143], [0.118, 8.913, 23.519], [5.254, 6.882, 19.618], [5.043, 6.352, 15.799], [7.192, 10.427, 19.833], [8.868, 0.892, 21.753], [2.015, 6.357, 19.572], [5.367, 8.865, 21.556], [7.276, 9.338, 18.052], [2.268, 3.792, 17.898], [5.369, 6.142, 21.751], [10.288, 10.495, 19.98], [7.116, 8.913, 23.516], [6.748, 8.261, 16.294], [7.118, 3.664, 23.517], [0.783, 8.051, 14.953], [0.116, 3.664, 23.514], [0.118, 5.032, 22.041], [8.869, 7.617, 23.144], [8.869, 6.144, 21.753], [0.109, 5.461, 19.832], [9.016, 1.591, 19.49], [4.785, 8.389, 14.263], [6.889, 6.497, 16.093], [1.184, 8.128, 18.573], [1.705, 3.593, 13.625], [4.868, 8.202, 16.121], [2.817, 6.438, 17.633], [2.724, 0.123, 15.797], [1.188, 7.006, 16.5], [5.241, 6.504, 13.596], [3.274, 1.394, 16.921], [1.071, 5.62, 9.638], [4.53, 9.89, 13.026], [1.162, 0.206, 15.032], [9.84, 1.089, 15.771], [0.39, 9.499, 12.756], [0.003, 9.614, 18.5], [8.558, 6.276, 12.308], [5.435, 3.435, 17.064], [1.739, 5.245, 15.605], [0.422, 2.426, 19.139]]}, "structure_after_r2SCAN": {"cell_angstrom": [10.5, 10.5, 29.0], "elements": "O O O O O O Si O Si Si Si O O O O O Si Si Si O O O O O O Si Si Si O O O Si O O O O Si O O O O Si O O O O Si Si O O Si Si O O Si O O O O O Si Si Si Si O O O Si O O O Si O O Hf O O Hf Hf Hf O O O Hf O O O O Hf O O O Hf O O Hf O O O O Hf O Hf O O Hf O O O O O O Hf Hf Hf O Hf Hf O O O Hf Hf O Hf O O O Hf O Hf O O O O O O O O Hf Hf O O Hf O Al O O Al O Al Sc Sc O O Sc O Sc O Al O O O O", "tags": "01000110010010111010110110011101111010000110111101110000110000011010101022221112112112212212212122211122122221112211111112221112121121212122221111111111111111111111", "positions_angstrom": [[2.609, 7.785, 8.467], [6.069, 7.208, 11.771], [5.663, 5.964, 8.684], [4.306, 8.141, 6.519], [8.296, 1.01, 6.356], [10.416, 5.92, 17.142], [8.332, 5.196, 13.412], [8.242, 5.737, 7.679], [5.286, 4.387, 8.618], [0.728, 4.195, 14.511], [10.488, 8.053, 6.633], [6.395, 3.799, 7.609], [9.207, 9.95, 14.746], [2.153, 3.563, 5.899], [5.136, 3.755, 10.098], [0.945, 0.317, 10.389], [3.291, 3.772, 13.269], [8.825, 5.439, 6.193], [1.232, 7.263, 9.274], [3.838, 4.085, 7.956], [4.188, 1.384, 9.843], [9.824, 4.915, 14.061], [0.274, 1.742, 6.189], [8.815, 0.826, 10.695], [3.194, 9.018, 16.099], [6.728, 1.001, 6.686], [0.624, 3.317, 6.433], [0.129, 9.51, 14.15], [7.867, 7.022, 9.879], [-0.028, 2.804, 10.141], [6.477, 1.127, 8.314], [5.42, 0.452, 9.351], [5.573, 5.688, 17.458], [6.176, 10.459, 10.707], [3.861, 2.642, 12.185], [6.797, 8.0, 7.703], [1.02, 3.953, 9.524], [1.538, 8.068, 6.115], [9.853, 0.628, 8.384], [2.889, 5.972, 6.444], [6.051, 10.086, 6.262], [1.365, 9.57, 11.356], [2.447, 3.436, 10.105], [4.785, 4.361, 5.539], [6.684, 2.313, 14.769], [3.788, 5.208, 12.791], [3.867, 2.82, 10.556], [10.177, 1.194, 9.886], [9.567, 6.902, 5.895], [0.4, 3.101, 15.709], [7.716, 2.314, 13.514], [7.657, 10.528, 11.449], [9.976, 4.324, 5.863], [4.895, 9.647, 8.584], [7.15, 6.618, 8.496], [6.222, 2.207, 5.702], [7.171, 0.982, 12.685], [1.198, 8.114, 10.634], [7.487, 4.775, 5.43], [0.604, 3.731, 7.988], [3.409, 4.463, 6.422], [5.507, 8.925, 7.265], [6.265, 3.812, 5.988], [7.613, 7.407, 11.436], [2.88, 9.754, 11.88], [0.049, 7.833, 8.285], [7.123, 5.743, 14.402], [2.859, 7.511, 6.884], [8.029, 8.98, 11.724], [9.984, 9.557, 6.284], [7.714, 3.794, 12.789], [9.77, 0.587, 6.777], [8.929, 3.528, 21.102], [1.936, 8.779, 21.108], [7.179, 10.192, 21.587], [3.679, 1.133, 23.116], [7.051, 2.415, 19.186], [3.769, 4.8, 16.502], [2.339, 1.768, 18.607], [5.431, 2.28, 22.69], [3.921, 3.497, 14.791], [3.943, 0.555, 14.519], [3.685, 8.824, 23.067], [3.043, 8.932, 18.199], [8.794, 3.15, 17.61], [1.932, 6.057, 21.299], [7.182, 6.383, 23.111], [5.867, 0.516, 17.145], [7.181, 4.942, 21.585], [1.932, 3.529, 21.104], [7.962, 5.664, 17.034], [5.434, 3.526, 21.103], [3.68, 10.192, 21.59], [7.25, 5.246, 19.481], [8.931, 8.777, 21.105], [6.966, 4.027, 17.95], [0.182, 6.383, 23.113], [5.43, 0.805, 21.301], [7.181, 1.134, 23.111], [7.177, 7.689, 18.901], [0.162, 3.972, 17.541], [4.986, 8.394, 17.75], [8.93, 2.28, 22.686], [3.682, 3.575, 23.061], [1.486, -0.112, 17.477], [1.933, 7.528, 22.691], [1.932, 0.807, 21.3], [0.18, 1.135, 23.114], [3.683, 6.381, 23.112], [3.464, 7.566, 19.596], [3.859, 5.199, 19.471], [3.988, 2.434, 19.309], [0.181, 10.194, 21.589], [3.682, 4.942, 21.585], [8.889, 6.539, 18.608], [9.209, 2.088, 13.984], [5.469, 1.195, 19.092], [5.042, 1.792, 15.709], [9.197, 8.368, 17.718], [3.633, -0.024, 19.316], [8.936, 0.374, 17.401], [5.432, 7.529, 22.687], [1.931, 2.28, 22.689], [0.18, 8.825, 23.064], [5.315, 6.822, 19.186], [4.791, 6.407, 15.371], [7.166, 10.387, 19.423], [8.931, 0.804, 21.299], [2.096, 6.063, 19.076], [5.43, 8.777, 21.102], [7.307, 9.305, 17.629], [2.222, 3.962, 17.798], [5.432, 6.054, 21.296], [10.352, 10.408, 19.541], [7.179, 8.826, 23.061], [6.662, 8.161, 16.006], [7.181, 3.576, 23.063], [0.657, 8.115, 14.703], [0.178, 3.576, 23.06], [0.181, 4.944, 21.586], [8.932, 7.529, 22.69], [8.932, 6.056, 21.299], [0.119, 5.297, 19.439], [8.989, 1.486, 19.11], [4.811, 8.516, 13.938], [6.626, 6.36, 16.032], [1.177, 7.976, 18.3], [1.656, 3.576, 13.326], [4.805, 8.238, 15.755], [2.905, 6.495, 17.24], [2.531, 0.162, 15.759], [1.225, 6.992, 16.124], [5.126, 6.54, 13.311], [3.173, 1.53, 16.754], [1.056, 5.63, 9.63], [4.478, 10.084, 12.85], [1.059, 0.256, 14.811], [9.762, 1.16, 15.567], [0.282, 9.599, 12.551], [0.06, 9.459, 18.115], [8.534, 6.366, 12.302], [5.242, 3.326, 17.051], [1.783, 5.231, 15.259], [0.363, 2.366, 18.83]]}, "run_times": ["melt and quench of 2 cells with the learned potential PET-MAD, 64 runs (164 atoms): 2,060 to 5,225 s each on 4 vCPUs (AMD EPYC, Intel Xeon).", "r²SCAN relaxation, 128 runs (164 atoms): 98 to 963 s each on 16 vCPUs (AMD EPYC, Intel Xeon).", "HSE06 single point, 4 runs (164 atoms): 377 to 1,376 s each on 16 vCPUs (AMD EPYC, Intel Xeon)."]}